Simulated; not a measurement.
{"formula": "K3BiCl6", "space_group": "P2_1/c", "property": "band gap", "method": {"name": "HSE06, without phonons or spin–orbit coupling, but for the values that name the coupling", "program": "dft", "known_error": "In our tests on 56 compounds of Tl, Pb or Bi, HSE06 without spin–orbit coupling missed the measured gap by 0.5 eV on average, and was usually too wide."}, "notes": ["The change that spin–orbit coupling makes to the gap is from HSE06 made self-consistent with it.", "In our tests on 16 gaps under 4 eV, HSE06 with the coupling was 0.2 eV narrower than measured on average, and it can be 1 eV narrower in an ionic crystal.", "Coordinates of k are in the reciprocal axes of the conventional cell."], "caution": "The crystal's structure or ground state is in some doubt; see the notes after the results.", "structure": {"cell": {"a": 7.287, "b": 7.99, "c": 12.55, "beta": 122.92}, "sites": [["K", "2a", 0, 0, 0], ["K", "4e", 0.2078, 0.087, 0.7429], ["Bi", "2d", 0.5, 0, 0.5], ["Cl", "4e", 0.1377, 0.174, 0.442], ["Cl", "4e", 0.2596, 0.7128, 0.4217], ["Cl", "4e", 0.406, 0.0617, 0.2629]], "relaxed_in": "r²SCAN+rVV10", "starting_structure": "a calculated one from the Open Quantum Materials Database"}, "values": {"band_gap_eV": 5.15, "gap_type": "indirect", "valence_top_at": "zone-boundary point k = (0, 0.5, 0.5)", "conduction_bottom_at": "zone-boundary point k = (0.5, 0, 0)", "least_direct_gap_eV": 5.2, "least_direct_gap_at": "zone-boundary point k = (0.5, 0, 0)", "band_gap_with_spin_orbit_eV": 3.95, "least_direct_gap_with_spin_orbit_eV": 4.0}, "ground_state": {"method": "r²SCAN+rVV10", "program": "dft", "energy_above_hull_meV_per_atom": 21, "band_gap_eV": 4.59, "band_gap_with_spin_orbit_eV": 3.41, "magnetic_order": "none"}, "notes_on_the_results": {"notes": ["The remaining notes are on the crystal's structure and ground state.", "Learned potentials relaxed some other structures of this formula and put them higher, and DFT didn't calculate them, so one may still be lower."]}, "run_times": {"this_property": ["HSE06 single point with band energies, 2 runs (20 atoms): 38 s (8 k-points, bands at 2 k-points) and 49 s (12 k-points, bands at 8 k-points) on 16 vCPUs (Intel Xeon).", "HSE06+SOC single point with band energies (20 atoms, 8 k-points, bands at 2 k-points): 2.2 min on 32 vCPUs (Intel Xeon).", "Together these used 93 vCPU-minutes."]}}